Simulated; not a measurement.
{"formula": "BiP5", "space_group": "P2_1/m", "property": "relaxed structure and formation energy", "method": {"name": "r²SCAN", "program": "dft", "known_error": "On compounds other than oxides and halides in our tests, it missed measured formation enthalpies by 0.06 eV per atom and volumes by 1.6% on average. Its competing phases and elements may have used any of our builds. Put on one zero, their energies agreed within 0.13 meV per atom in nine of ten, but about one magnetic run in fifty ended in another state."}, "notes": ["A learned potential took the relaxation's first steps, and DFT finished it. No distortion of lower symmetry was looked for, except any that an order of spins or orbitals brings, so the crystal may be unstable against one.", "The hull is built from a list of measured and predicted phases of these elements, in the same method. Most of those were relaxed by a learned potential and then loosely by DFT, which in a few left the potential's cell as it was.", "Without spin–orbit coupling, which lowers free atoms of Tl, Pb, Bi and Po, the cohesive energy is too high.", "A label such as P1 counts that element's sites, in the structure's order.", "Our list of phases has no other structure of this formula, so none was compared."], "caution": "Some of these results are doubtful; see the notes after them.", "values": {"formation_energy_eV_per_atom": 0.038, "energy_above_hull_meV_per_atom": 55, "cohesive_energy_eV_per_atom": 3.16, "band_gap_eV": 0.0, "states_at_fermi_level_per_eV_per_atom": 0.03, "unenhanced_sommerfeld_coefficient_mJ_per_K2_per_mol_of_atoms": 0.07, "density_g_per_cm3": 4.54, "volume_Å3_per_atom": 22.17, "magnetic_order": "none", "formation_energy_with_spin_orbit_eV_per_atom": 0.071, "band_gap_with_spin_orbit_eV": 0.0, "states_at_fermi_level_with_spin_orbit_per_eV_per_atom": 0.08, "dimensions_of_bonding": 3, "is_polar": false, "nearest_neighbours_Å": {"P–P": 2.17, "Bi–P": 2.82}, "neighbours": {"Bi": "7 P at 2.82 to 3.32 Å [1 more P at 3.53 Å]", "P1": "2 P at 2.20 Å (92° apart) and 1 Bi at 2.82 Å", "P2": "2 P at 2.17 and 2.18 Å (101° apart) and 2 Bi at 2.94 and 3.04 Å", "P3": "3 P (1 at 2.18, 1 at 2.20 and 1 at 2.22 Å) and 1 Bi at 3.32 Å"}, "lowest_mixture_of_other_formulas": [{"formula": "P", "space_group": "P2/c", "share_of_atoms": 0.833, "formation_energy_eV_per_atom": -0.02, "lies_below_the_elements_reference": true}, {"formula": "Bi", "share_of_atoms": 0.167}], "energy_above_that_mixture_meV_per_atom": 55}, "structure": {"cell": {"a": 5.068, "b": 9.592, "c": 5.591, "beta": 101.73}, "sites": [["Bi", "2e", 0.0215, 0.25, 0.4153], ["P", "2e", 0.3221, 0.25, 0.8982], ["P", "4f", 0.2961, 0.5193, 0.4002], ["P", "4f", 0.37, 0.585, 0.0455]], "relaxed_in": "r²SCAN", "before_relaxation": {"source": "a calculated one from the Open Quantum Materials Database", "space_group": "P2_1/m", "cell": {"a": 5.08, "b": 9.629, "c": 5.522, "beta": 101.17}, "sites": [["Bi", "2e", 0.0357, 0.25, 0.3863], ["P", "2e", 0.3191, 0.25, 0.8948], ["P", "4f", 0.2946, 0.5222, 0.4063], ["P", "4f", 0.3698, 0.5861, 0.0437]]}}, "notes_on_the_results": {"notes": ["The values with spin–orbit coupling rest on a further run, with no atom moved. All the others leave it out. In our tests on four compounds of Pb, formation energies lay 0.12 eV per atom below measured enthalpies on average without the coupling, and 0.03 below with it. The coupling's change in the states at the Fermi level is only rough, above all near a band's edge, since its tetrahedra aren't corrected for the bands' curvature.", "The states at the Fermi level are averaged over about 0.1 eV. Its bands overlap so little that this average may be what gives it most of them, so they and the Sommerfeld coefficient are only rough.", "Through its 7 P, Bi shares edges with 2 Bi.", "The formation energy is relative to rhombohedral Bi and black P (measured enthalpies usually start from red P or else from white P, which lies higher).", "No moments survive from a start with parallel spins.", "It has no gap, as the valence and conduction bands overlap, by at least 0.13 eV.", "With spin–orbit coupling it has no gap, as the valence and conduction bands overlap by at least 0.21 eV. Without it there is none, as they overlap by at least 0.13 eV. The two overlaps come from different k-points, so a change in them needn't all be the coupling's.", "Its bands, in r²SCAN, touch or overlap only slightly, and that functional can close a real gap."]}, "run_times": {"relaxation_and_ground_state": ["The learned potential PET-MAD, first guess at the structure, which DFT may not use (12 atoms): 9 s on 4 vCPUs (Intel Xeon).", "r²SCAN single point, 3 runs (12 atoms): from 4 s (48 k-points, light settings) to 12 s (40 k-points, spin-polarised) on 4 vCPUs (Intel Xeon 6975P-C), summing to 26 s.", "r²SCAN relaxation, 2 runs (12 atoms): 14 s (60 k-points, 10 steps) and 41 s (144 k-points, 5 steps) on 4 vCPUs.", "r²SCAN relaxation (12 atoms, 336 k-points, 2 steps): 19 s on 16 vCPUs (Intel Xeon).", "r²SCAN single point with band energies (12 atoms, 168 k-points, bands at 275 k-points): 12 s on 16 vCPUs (AMD EPYC).", "r²SCAN single point with band energies, 2 runs (12 atoms, 168 k-points): 25 s (bands at 30 k-points) and 31 s (bands at 25 k-points) on 4 vCPUs (Intel Xeon).", "r²SCAN single point with density of states (12 atoms, 90 k-points, 720-point k-mesh for the density of states): 12 s on 16 vCPUs (Intel Xeon).", "r²SCAN+SOC single point with density of states (12 atoms, 90 k-points, 720-point k-mesh for the density of states): 27 s on 16 vCPUs (AMD EPYC).", "r²SCAN+SOC single point with band energies (12 atoms, 90 k-points, bands at 14 k-points): 3 s on one H100 GPU.", "Together these used 28 vCPU-minutes and 3 s of an H100."]}}